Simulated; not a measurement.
{"formula": "HfTe5", "space_group": "Cmcm", "property": "plasma frequency and Fermi velocity", "method": {"name": "r²SCAN+rVV10", "program": "The DFT code and BoltzTraP2 26.3.1", "known_error": "In our tests on 28 metals, its plasma frequencies missed the measured ones by 13% in the median and were mostly too high, most of all in the magnets Fe and FeSn, at 1.7 and 2.6 times the measured."}, "caution": "Some of these results are doubtful; see the notes after them.", "structure": {"cell": {"a": 3.997, "b": 14.734, "c": 13.708}, "sites": [["Hf", "4c", 0, 0.1839, 0.25], ["Te", "4c", 0, 0.8334, 0.25], ["Te", "8f", 0, 0.289, 0.0657], ["Te", "8f", 0, 0.4294, 0.6495]], "relaxed_in": "r²SCAN+rVV10", "starting_structure": "a measured one from the Crystallography Open Database"}, "values": {"plasma_frequency_eV": null, "rms_fermi_velocity_1e5_m_per_s": null, "resistivity_times_mean_free_path_1e-16_ohm_m2": null}, "measured": ["The measured band gap is about 0.005 eV, at liquid-helium temperature, by magneto-infrared spectroscopy, on exfoliated flakes tens of microns thick, taken here to be of the form with space group Cmcm (Wu et al., arXiv:2201.06022, 2022).", "A measured gap includes the effects of vibrations and of spin–orbit coupling, which usually narrow it, and an optical one is lower again by the exciton's binding. Where the gap is indirect, a value that isn't said to be direct or indirect may be the lowest direct gap."], "ground_state": {"method": "r²SCAN+rVV10", "program": "dft", "energy_above_hull_meV_per_atom": 0, "magnetic_order": "none"}, "notes_on_the_results": {"notes": ["A gap has been measured in this crystal, though the bands that are used here have none. So it may really be no metal, and the results hold only for the calculated state.", "BoltzTraP2 interpolated the bands from 1776 irreducible k-points. The sums over the Fermi surface are at 300 K, without spin–orbit coupling. The plasma frequency is Drude's, unscreened. All electrons are taken to have one mean free path λ, which isn't calculated. Correlations that make electrons heavier are left out. The figures below failed a check, so they are only a guide, and aren't given as values.", "The plasma frequency is 0.76 eV along c, 0.68 along a and 0.10 along b, with a root mean square of 0.59. The root-mean-square velocity is 3.93 × 10⁵ m/s.", "The resistivity times λ is 373 × 10⁻¹⁶ Ω m² along c, 519 along a and 13000 along b, with a harmonic mean of 640. A product of over 999 isn't given as a value, since it is only rough, and the k-mesh's noise can make it far too low.", "The figures for the poorest direction aren't settled, since a plasma frequency differs by 0.11 eV between the two densest k-meshes that were used.", "These figures fail our check of the slopes at some points, where the interpolated ones are about 10% too shallow.", "The remaining notes are on the crystal's structure and ground state.", "The ground state's bands, in r²SCAN+rVV10, touch or overlap only slightly, and that functional can close a real gap.", "Spin–orbit coupling takes the ground state's density of states at the Fermi level from 0.03 to 0.00 per eV per atom."]}, "run_times": {"this_property": ["r²SCAN+rVV10 single point with band energies, 10 runs (12 atoms, 180 k-points): from 30 s (bands at 50 k-points) to 8.8 min (bands at 888 k-points) on 16 vCPUs, summing to 27 min.", "BoltzTraP2, band interpolation and Boltzmann transport, 5 runs (12 atoms, 5 bands): from 3 s (50 irreducible k-points) to 26 s (1,776 irreducible k-points) on 4 vCPUs (Intel Xeon), summing to 43 s.", "Together these used 7.2 vCPU-hours."]}}